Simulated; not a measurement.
{"formula": "MnCoGe", "space_group": "Pnma", "property": "magnetocrystalline anisotropy and orbital moments", "method": {"name": "r²SCAN with spin–orbit coupling, in the projected form, by second variation, summed by tetrahedra, without the spins' canting", "program": "dft", "known_error": "On 20 ferromagnetic metals in our tests, given their measured structures and orders, it had the measured easy direction for 16 and the anisotropy constant within a factor of two for 10, but another order can reverse its sign. r²SCAN has no unique form for spins that can tilt. On 60 random magnets with small cells, in the DFT code but with smearing, older PAW data and coarser k-meshes, the spin–orbit part in its multicollinear form, which we trust less, differed from the projected form's by a median of 21%, and had the other sign for 6."}, "notes": ["The anisotropy field is 2K/M, the magnetic hardness is √(K/μ₀M²), and the bound on the energy product is for a coercivity as large as that field.", "The anisotropy is for 0 K, and includes the dipolar energy. We haven't tested the orbital moments against measurements.", "The remaining notes are on the crystal's structure and ground state.", "A real form can lie above another if it is made at high pressure or temperature. DFT can also misrank two forms, as r²SCAN puts rutile above anatase, and hcp Co above bcc.", "r²SCAN puts the magnetic metals Cr, Fe and Co too low in energy beside many of their compounds, so one that has been made can seem unstable, most of all where that element is among its competing phases.", "r²SCAN can give a metal moments that are too large, or that the real one lacks, and can choose the wrong order.", "r²SCAN's large moments on Mn made several metals' volumes over 5% too large in our tests."], "values": {"anisotropy_constant_MJ_per_m3": 0.044, "anisotropy_energy_meV_per_magnetic_atom": 0.0054, "easy_axis": "b", "hard_axis": "c", "direction_is_clear_of_the_k_point_error": true, "anisotropy_field_T": 0.093, "magnetic_hardness_parameter": 0.2, "bound_on_the_energy_product_kJ_per_m3": 82, "spin_magnetisation_T": 1.2, "orbital_moments_μB": {"spins along b": {"Mn": 0.019, "Co": 0.031}, "spins along a": {"Mn": 0.02, "Co": 0.022}}}, "measured": ["Measured: net moment 1.29 μB/atom.", "Measured: saturation moment per atom 1.387 μB (polycrystal, 5 K, SQUID magnetometry).", "Measured: saturation moment per atom 1.29 μB (polycrystal, 2 K, magnetometry to 7 T)."], "structure": {"cell": {"a": 5.903, "b": 3.827, "c": 6.891}, "sites": [["Mn", "4c", 0.0148, 0.25, 0.194], ["Co", "4c", 0.161, 0.25, 0.558], ["Ge", "4c", 0.2707, 0.25, 0.882]], "relaxed_in": "r²SCAN", "starting_structure": "a calculated one from the Materials Project"}, "ground_state": {"method": "r²SCAN", "program": "dft", "energy_above_hull_meV_per_atom": 21, "magnetic_order": "ferromagnetic"}, "notes_on_the_results": {"notes": ["Spin–orbit coupling is added to the collinear state by second variation. In r²SCAN the spin moments within atomic spheres are Mn 3.53, Co 0.73, Ge −0.09 μB. The magnetic atoms are taken to be those of Mn and Co.", "The easiest direction is b. Spins along a cost 0.0054 meV per magnetic atom more, and along c, the hardest, 0.0200. The barrier between the first two is K = 0.044 MJ/m³, to within about 0.004 from the k-points and how they are summed.", "In meV per magnetic atom, the energy along a less that along b is made of +0.0165 from spin–orbit coupling in second variation with smearing, +0.0008 from removing the smearing and −0.0119 from the dipolar fields between the atoms (without a sample's shape). Half the change in each element's spin–orbit energy is Mn +0.0114, Co +0.0073, Ge −0.0020. That splits what two elements cause together equally between them, and would add up to the first part if second order were exact.", "Orbital moments are means over a site's atoms, projected on orthogonalised (Löwdin) atomic orbitals, in second variation, and positive where parallel to the atom's spin.", "The dipolar part is summed over the spin density of the run without spin–orbit coupling. It leaves out each atom's field on itself, taking an atom to be all the points that lie nearest to it. With touching spheres as the atoms, it would be −0.0121 meV per magnetic atom, in place of −0.0119.", "In its projected form, r²SCAN sees the spin density only along the direction that is being tested, so a tilt of the spins away from that direction has no exchange field. Symmetry lets the spins cant when they lie along some of these directions. The projected form leaves out the energy of that canting, which can exceed the whole anisotropy, and reverse its sign.", "The finest k-mesh has 2,048 points. The directions' energies are summed on it by tetrahedra, which have no smearing but converge more slowly with the k-mesh. The density, the spin and orbital moments and the elements' shares have a Gaussian smearing of 0.1 eV. The PAW data and the cutoff, of 561 eV, are the defaults of the DFT code.", "The remaining notes are on the crystal's structure and ground state.", "The crystal lies 21 meV per atom above another structure of this formula, one built by analogy with a form of MnRhGe, in space group Ima2."]}, "run_times": {"this_property": ["r²SCAN single point (12 atoms, 256 k-points, spin-polarised): 55 s on 8 vCPUs (Intel Xeon).", "NumPy and SciPy, dipolar sum over the spin density: 11 s on 8 vCPUs (Intel Xeon).", "r²SCAN single point with force-theorem magnetic anisotropy, continued from the converged state (12 atoms, 256 k-points, 2,048-point k-mesh for the non-self-consistent bands, spin-polarised): 9.5 min on 8 vCPUs (Intel Xeon).", "Together these used 85 vCPU-minutes."]}}